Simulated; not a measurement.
{"formula": "SnGe7", "space_group": "P-43m", "property": "vacancy", "of": {"defect": "Ge vacancy", "site": ["Ge", "4e", 0.2584, 0.2584, 0.2584], "charge": 0}, "method": {"name": "r²SCAN supercell, relaxed in a fixed cell", "program": "dft", "known_error": "In 25 pure metals the vacancy's energy was 0.3 eV from the measured one on average and up to 1.1 eV off; no alloy or metallic compound was checked, and of magnetic compounds only two oxides, whose O vacancies were 0.3 and 0.9 eV too high."}, "notes": ["It is in a supercell of 48 atoms that repeats every 10.0 Å.", "Its cell was run without spin, so no moment was looked for. The defect shifts the Fermi level of so small a cell, so the energy can lie 0.5 eV above a lone defect's.", "An element's sites are numbered in the order in which the structure lists them.", "The values leave out spin–orbit coupling.", "The remaining notes are on the crystal's structure and ground state.", "r²SCAN puts grey tin, the reference for Sn, about 0.1 eV per atom too far below white tin, the metal (against the real difference in Mehl et al., arXiv:2010.07168). So a metal's formation energy can be about 0.1 eV too high for each Sn atom, as our fit to measured intermetallics also finds, with a wide scatter. That changes its energy above the hull only where elemental Sn is a competing phase."], "caution": "Some of these results are doubtful; see the notes after them.", "values": {"formation_energy_with_its_atom_put_in_its_element_eV": 1.98, "the_same_with_no_atom_moved_eV": 3.0, "element_as": "Ge (space group Fd-3m)", "change_of_net_moment_muB": null}, "structure": {"cell": {"a": 5.795}, "sites": [["Sn", "1a", 0, 0, 0], ["Ge", "3c", 0, 0.5, 0.5], ["Ge", "4e", 0.2584, 0.2584, 0.2584]], "relaxed_in": "r²SCAN", "starting_structure": "an ordered model of a disordered alloy, made by putting other elements into a structure from the Materials Project or the Crystallography Open Database and relaxing it with the learned potential PET-OMat"}, "ground_state": {"method": "r²SCAN", "program": "dft", "energy_above_hull_meV_per_atom": 35, "magnetic_order": "none"}, "notes_on_the_results": {"notes": ["Of the sites that DFT relaxed, the cheapest is Ge2.", "Relaxing moves the nearest atoms: 3 Ge by 0.13 Å inwards on average; 1 Sn by 1.27 Å inwards. The distances that shorten by 0.4 Å or more, to under 3.6 Å, are 3 Ge–Sn from 4.10 to 2.95 Å.", "The final run's finer k-points raised the vacancy's energy by 0.09 eV, which is included. A learned potential (PET-OMat) gave DFT its first guesses, and found no other low minimum by pushing the atoms around this vacancy. From the undistorted crystal, DFT reached the same energy. Also relaxed: Ge1, 0.53 eV higher (its largest move is Ge's 0.44 Å and its shortest new contact is Ge–Ge at 3.10 Å). That comparison is only on the relaxation's coarser k-points.", "The crystal lies above a mixture that has elemental Ge, so Ge's chemical potential in it may be above the element's, which would raise the energy by as much.", "The remaining notes are on the crystal's structure and ground state.", "The ground state's bands, in r²SCAN, touch or overlap only slightly, and that functional can close a real gap."]}, "run_times": {"this_property": ["The learned potential PET-OMat, relaxations of a supercell with a vacancy (47 atoms, 2 defect positions): 29 s on 16 vCPUs (Intel Xeon).", "r²SCAN relaxation in a fixed cell, 5 runs (18 k-points): from 53 s (47 atoms, 5 steps) to 2.2 min (47 atoms, 9 steps) on 16 vCPUs (AMD EPYC), summing to 6.5 min.", "r²SCAN single point, 2 runs (8 atoms): 9 s (108 k-points) and 88 s (864 k-points) on 4 vCPUs (AMD EPYC).", "r²SCAN single point, 3 runs (47 atoms): from 37 s (18 k-points) to 3.5 min (144 k-points) on 16 vCPUs (AMD EPYC), summing to 4.8 min.", "Together these used 3.2 vCPU-hours.", "Its runs, timed or not, include those on the perfect crystal, but not any shared ones behind its element's energy."]}}